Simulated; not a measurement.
{"formula": "Y2NiIrGa4", "space_group": "Amm2", "property": "relaxed structure and formation energy", "method": {"name": "r²SCAN", "program": "dft", "known_error": "On alloys and other crystals with few anions or none in our tests, it missed measured formation enthalpies by 0.05 eV per atom and volumes by 1.5% on average. Its competing phases and elements may have used any of our builds. Put on one zero, their energies agreed within 0.13 meV per atom in nine of ten, but about one magnetic run in fifty ended in another state."}, "notes": ["A learned potential took the relaxation's first steps, and DFT finished it. No distortion of lower symmetry was looked for, except any that an order of spins or orbitals brings, so the crystal may be unstable against one.", "The values with spin–orbit coupling rest on a further run, with no atom moved. All the others leave it out.", "The hull is built from a list of measured and predicted phases of these elements, in the same method. Most of those were relaxed by a learned potential and then loosely by DFT, which in a few left the potential's cell as it was.", "In our tests the cohesive energies of 22 transition metals missed by 0.4 eV per atom on average, and a compound carries its elements' errors in proportion.", "The states at the Fermi level are averaged over about 0.1 eV.", "A label such as Y1 counts that element's sites, in the structure's order.", "The formation energy is relative to hcp Y (ferromagnetic in r²SCAN, unlike the real metal; the moments lower that metal by about 40 meV per Y atom), ferromagnetic fcc Ni, fcc Ir and α-Ga.", "Our list of phases has no other structure of this formula, so none was compared."], "values": {"formation_energy_eV_per_atom": -0.765, "energy_above_hull_meV_per_atom": 15, "cohesive_energy_eV_per_atom": 4.69, "band_gap_eV": 0.0, "states_at_fermi_level_per_eV_per_atom": 0.47, "unenhanced_sommerfeld_coefficient_mJ_per_K2_per_mol_of_atoms": 1.1, "density_g_per_cm3": 8.26, "volume_Å3_per_atom": 17.77, "magnetic_order": "none", "formation_energy_with_spin_orbit_eV_per_atom": -0.763, "band_gap_with_spin_orbit_eV": 0.0, "states_at_fermi_level_with_spin_orbit_per_eV_per_atom": 0.47, "dimensions_of_bonding": 3, "is_polar": true, "nearest_neighbours_Å": {"Ni–Ga": 2.48, "Ir–Ga": 2.57, "Y–Ni": 2.88, "Y–Ir": 2.9}, "neighbours": {"Y1": "3 Ni (1 at 2.88 and 2 at 3.04 Å), 10 Ga (4 at 2.97, 2 at 3.16 and 4 at 3.27 Å), 2 Ir at 3.65 Å and 2 Y at 3.68 Å", "Y2": "3 Ir (1 at 2.90 and 2 at 3.02 Å), 10 Ga (4 at 3.03, 2 at 3.17 and 4 at 3.34 Å), 2 Ni at 3.64 Å and 2 Y at 3.68 Å", "Ni": "6 Ga (2 at 2.48 and 4 at 2.52 Å) and 3 Y (1 at 2.88 and 2 at 3.04 Å)", "Ir": "6 Ga (4 at 2.57 and 2 at 2.58 Å) and 3 Y (1 at 2.90 and 2 at 3.02 Å)", "Ga1": "2 Ni at 2.52 Å, 4 Ga (1 at 2.53, 1 at 3.02 and 2 at 3.08 Å), 1 Ir at 2.58 Å and 5 Y (2 at 3.03, 1 at 3.16 and 2 at 3.27 Å)", "Ga2": "1 Ni at 2.48 Å, 2 Ir at 2.57 Å, 4 Ga (1 at 2.74, 1 at 3.02 and 2 at 3.08 Å) and 5 Y (2 at 2.97, 1 at 3.17 and 2 at 3.34 Å)"}, "lowest_mixture_of_other_formulas": [{"formula": "YNiGa2", "space_group": "Cmmm", "share_of_atoms": 0.5, "formation_energy_eV_per_atom": -0.708, "structure_is_by_analogy": true}, {"formula": "Y2Ir3Ga5", "space_group": "Ibam", "share_of_atoms": 0.312, "formation_energy_eV_per_atom": -0.843, "structure_is_from": "Alexandria"}, {"formula": "Y3IrGa5", "space_group": "P-62m", "share_of_atoms": 0.125, "formation_energy_eV_per_atom": -0.837, "structure_is_by_analogy": true}, {"formula": "Y6Ir5Ga7", "space_group": "P6_3/mcm", "share_of_atoms": 0.062, "formation_energy_eV_per_atom": -0.924, "structure_is_by_analogy": true}], "energy_above_that_mixture_meV_per_atom": 15}, "structure": {"cell": {"a": 6.728, "b": 4.15, "c": 10.185}, "sites": [["Y", "2a", 0, 0, 0], ["Y", "2b", 0.5, 0, 0.1467], ["Ni", "2a", 0, 0, 0.2823], ["Ir", "2b", 0.5, 0, 0.862], ["Ga", "4c", 0.1877, 0, 0.7152], ["Ga", "4c", 0.2961, 0, 0.4273]], "relaxed_in": "r²SCAN", "before_relaxation": {"source": "a calculated one from the Open Quantum Materials Database", "space_group": "Amm2", "cell": {"a": 6.738, "b": 4.205, "c": 10.101}, "sites": [["Y", "2a", 0, 0, 0], ["Y", "2b", 0.5, 0, 0.1535], ["Ni", "2a", 0, 0, 0.2847], ["Ir", "2b", 0.5, 0, 0.8673], ["Ga", "4c", 0.1889, 0, 0.7138], ["Ga", "4c", 0.2961, 0, 0.4361]]}}, "notes_on_the_results": {"notes": ["The YNiGa₂ in the mixture lies 14 meV per atom below a measured form, which is in space group Cmcm (COD 1523101).", "No lower state came from starting with parallel spins."]}, "run_times": {"relaxation_and_ground_state": ["The learned potential PET-OMat, first guess at the structure, which DFT may not use (8 atoms): 11 s on 4 vCPUs (AMD EPYC).", "r²SCAN single point, 5 runs (8 atoms): from 16 s (240 k-points, light settings) to 25 s (600 k-points) on 4 vCPUs (AMD EPYC), summing to 1.8 min.", "r²SCAN relaxation (8 atoms, 300 k-points, 7 steps): 15 s on 16 vCPUs (AMD EPYC).", "r²SCAN single point with band energies (8 atoms, 320 k-points, bands at 261 k-points): 17 s on 16 vCPUs (AMD EPYC).", "r²SCAN single point with density of states (8 atoms, 144 k-points, 1,152-point k-mesh for the density of states): 30 s on 4 vCPUs (AMD EPYC).", "r²SCAN+SOC single point with density of states (8 atoms, 144 k-points, 1,152-point k-mesh for the density of states): 34 s on 16 vCPUs (AMD EPYC).", "Together these used 28 vCPU-minutes."]}}